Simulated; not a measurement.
{"formula": "C8H10N4NiO6S2", "space_group": "P-1", "property": "lattice thermal conductivity", "of": {"temperature_K": 600}, "method": {"name": "the phonons' Boltzmann equation with three-phonon, four-phonon and isotope scattering but none by spins, and wave-like tunnelling between branches, on forces from r²SCAN+rVV10", "program": "The DFT code, phono3py 4.13 and FourPhonon 1.3, with our own scripts for the force constants", "known_error": "In our tests near 300 K, some in PBEsol, crystals that were too anharmonic for this method or had imaginary modes came out at 0.3 to 4 times the measured value."}, "notes": ["The forces are those of the ferromagnetic state that was calculated, at 0 K. Heat that the spins carry is left out, and so is their scattering of phonons. That scattering would lower the lattice's part, above all where the spins are disordered. In our test at 300 K, MnF₂, MnO and MnTe, and NiO and Fe₂O₃ with a U, came out at 0.7 to 1.4 times their measured conductivities, but Cr₂O₃ at 3.4 times.", "An element's sites are numbered in the order in which the structure lists them.", "Wavevectors q are in the reciprocal axes of the conventional cell.", "The remaining notes are on the crystal's structure and ground state.", "Without a U, the gap in r²SCAN+rVV10 of a compound with moments on an open d shell can be several times too narrow.", "r²SCAN+rVV10 can choose the wrong magnetic order, or give one to a crystal that really has none."], "caution": "Some of these results are doubtful; see the notes after them.", "values": {"conductivity_W_per_m_K": null}, "structure": {"cell": {"a": 6.906, "b": 6.887, "c": 7.143, "alpha": 91.32, "beta": 104.16, "gamma": 114.19}, "sites": [["Ni", "1a", 0, 0, 0], ["C", "2i", 0.1091, 0.8006, 0.6556], ["C", "2i", 0.1833, 0.6509, 0.7294], ["C", "2i", 0.2609, 0.8027, 0.3833], ["C", "2i", 0.3102, 0.5899, 0.6379], ["O", "2i", -0.0042, 0.1174, 0.2715], ["O", "2i", 0.2321, 0.2917, 0.9896], ["O", "2i", 0.399, 0.4653, 0.7], ["N", "2i", 0.149, 0.8665, 0.4812], ["N", "2i", 0.3447, 0.6698, 0.467], ["H", "2i", 0.0884, 0.9709, 0.4149], ["H", "2i", 0.1536, 0.5911, 0.8627], ["H", "2i", 0.2924, 0.3328, 0.8773], ["H", "2i", 0.3548, 0.3644, 0.1065], ["H", "2i", 0.4379, 0.6214, 0.4007], ["S", "2i", 0.2991, 0.888, 0.1699]], "relaxed_in": "r²SCAN+rVV10", "starting_structure": "a measured one from the Crystallography Open Database"}, "ground_state": {"method": "r²SCAN+rVV10", "program": "dft", "energy_above_hull_meV_per_atom": 128, "magnetic_order": "ferromagnetic", "kind_of_order_is_decided_in_this_method": false}, "notes_on_the_results": {"notes": ["Those differ slightly, which adds to the error of any difference between the runs, and can by itself fail a check.", "The conductivity isn't settled, since the calculation gives its phonons a mean width of 18.5% of their frequencies, counting none as over 100%, which is too wide for the method, whose limit is 8%. That width may be the method's error, since the crystal has stiff bonds, with phonons up to 3539 cm⁻¹, and where such bonds swing, as in a molecular ion, this method can overstate four-phonon scattering. Without four-phonon scattering, whose calculated rates are unsure once they are so high, the mean width would be 4.9%. The fitted force constants give no imaginary phonon.", "Much of the heat would pass by tunnelling between modes, which this method overestimates in a crystal of weakly bound layers, chains or molecules. The solution itself came to 1.43 W/(m K), as a mean over directions. That and the figures below may be far off, and count as no values. In our tests, crystals that were too anharmonic mostly came out at 0.4 to 0.9 times their measured conductivities, but CuI at 4 times. The force constants were fitted to the forces in 142 randomly displaced supercells, with Born charges found by perturbation theory with PBEsol+U, on the crystal as relaxed in that, with a U of 6.2 eV on Ni.", "By direction, the solution came to 1.39 W/(m K) along a, 1.41 along b and 1.86 along c, and its principal values are 0.82, 1.58 and 1.90. The lowest lies 32° from the normal to b and c. The lowest isn't settled, since much of it is tunnelling between modes, which this method overestimates across weakly bound layers or chains. The middle principal value, 1.58, may be too high, since 61% of it is tunnelling between modes, which this method overestimates across weakly bound chains or molecules.", "The heat capacity is 2.91 MJ/(m³ K). In displacements as large as classical thermal motion's, the cubic forces are 18% of the harmonic ones. The strongest bonds set that figure, which says little of a loosely held atom. Over all the modes, most of which carry little heat, the phonons' widths are on average 18.5% of their frequencies, and would be 4.9% without four-phonon scattering. Four-phonon collisions make 43% of the scattering of those that carry the heat.", "Half of the heat is carried by phonons below 50 cm⁻¹, and nine tenths below 142, in a spectrum that reaches 3539 and whose widest gap runs from 1692 to 2957. Half is carried by free paths of over 4.7 nm, in modes that hold 0.59% of the heat capacity. Half is carried by phonons that are faster than 2.9 km/s, and half by those that live longer than 1.5 ps. These medians follow whichever modes still carry the heat, so more scattering can raise them.", "By frequency, in steps of 25 cm⁻¹ from zero, the shares of the heat are 5, 47, 22, 8, 5, 4, 2, 2 and 1%, with 5% above 225. By branch, counted from the lowest at each wavevector, the first 6 carry 30, 28, 21, 3, 3 and 2%, and the other 87 together 14%.", "These are the 8 modes with the largest shares of the heat on this mesh of 125 wavevectors, each with its number of equivalent wavevectors, its frequency, speed and lifetime, and their joint share: branch 3 at q = (0, 1/5, 0), ×2, 48 cm⁻¹, 5.6 km/s, 2.4 ps, 5.9%; branch 2 at q = (0, 1/5, 0), ×2, 35 cm⁻¹, 3.3 km/s, 4.4 ps, 3.9%; branch 3 at q = (0, 0, 1/5), ×2, 53 cm⁻¹, 5.3 km/s, 1.6 ps, 3.3%; branch 1 at q = (0, 1/5, 0), ×2, 33 cm⁻¹, 3.1 km/s, 4.1 ps, 3.1%; branch 2 at q = (1/5, −1/5, 0), ×2, 45 cm⁻¹, 4.2 km/s, 2.0 ps, 3.0%; branch 2 at q = (1/5, 0, −1/5), ×2, 50 cm⁻¹, 3.9 km/s, 2.4 ps, 2.8%; branch 1 at q = (1/5, −1/5, 0), ×2, 18 cm⁻¹, 2.2 km/s, 6.5 ps, 2.5%; branch 2 at q = (1/5, 0, 0), ×2, 35 cm⁻¹, 3.4 km/s, 2.8 ps, 2.5%. The modes nearest Γ also stand for the longer waves that the mesh misses, so their shares, and those of the lowest frequencies, depend on the mesh. The four-phonon rates are sampled at random, so the lifetime and share of a mode that is scattered mostly that way can be far off.", "It would be 38% higher without four-phonon scattering, the same with one isotope of each element, and the same by relaxation times. Tunnelling between modes gives 64% of it, or 0.92 W/(m K), which is left out of the shares of the heat above. Our own correction for the longest sound waves, which phono3py's mesh samples poorly, gives 8% of the conductivity. In grains of 100 nm, whose walls scatter every phonon, it is 1.39 W/(m K), or 97% as much. That includes 0.92 W/(m K) of tunnelling, which was calculated again with the walls' scattering added to the modes' widths. Of the heat in those grains, tunnelling aside, half is carried below 50 cm⁻¹ and nine tenths below 147, and the lowest three branches carry 77%. Tunnelling isn't calculated again for the mean values without four-phonon scattering and with one isotope of each element, but is held at 0.92 W/(m K).", "By the fitted force constants, the lowest optical mode at Γ is 103 cm⁻¹, with 71% of its kinetic energy on O (33% on O2 and 30% on O1); and the lowest mode of the waves that double the cell, at q = (1/2, 1/2, 0), is 37 cm⁻¹, with 39% of its kinetic energy on O (16% on O1 and 15% on O3), 22% on Ni, 14% on C, 12% on S and 10% on N. Under 40 cm⁻¹ the fit can be off by tens of cm⁻¹, and can hide a weak instability. A mode can be low because its atoms are heavy, so these shares needn't show which atom is held most loosely.", "At 600 K its phonons are strongly damped. Heat then also shifts their frequencies, which is left out, and can change the value by a third or more. The widths and the four-phonon share may be too high, and the conductivity too low, since the crystal has stiff bonds, with phonons up to 3539 cm⁻¹, and where such bonds swing, as in a molecular ion, this method can overstate four-phonon scattering. Hydrogen's zero-point motion is large, and its effect on the force constants is left out. In our test, r²SCAN gave LiH 1.5 times its measured conductivity, and NaH 3 times a pressed pellet's.", "A separate calculation of its harmonic spectrum, by frozen waves, found no imaginary mode at its own wavevectors.", "The remaining notes are on the crystal's structure and ground state.", "The magnetic order is undecided, since the lowest states are too close to rank with confidence.", "The gap depends on the order: in r²SCAN+rVV10 and on the same k-points, another state, with opposed spins and no net moment, has a gap that is 0.06 eV wider."]}, "run_times": {"this_property": ["Drawing of randomly displaced supercells: 7 s on 4 vCPUs (AMD EPYC).", "r²SCAN+rVV10 single point, 146 runs (spin-polarised): from 10 s (93 atoms, 4 k-points) to 84 s (155 atoms, 2×2×2 k-mesh) on 16 vCPUs, summing to 75 min.", "PBEsol+U single point, 2 runs (31 atoms, 36 k-points, spin-polarised): 13 to 15 s each on 16 vCPUs (Intel Xeon).", "PBEsol+U search for the lowest filling of the orbitals (31 atoms, 12 k-points, spin-polarised, light settings): 25 s on 4 vCPUs (Intel Xeon).", "PBEsol+U single point, 3 runs (31 atoms, 36 k-points, spin-polarised): 34 s to 1.8 min each on 16 vCPUs (Intel Xeon), summing to 3.2 min.", "PBEsol+U relaxation, 2 runs (31 atoms, spin-polarised): 33 s (36 k-points, 11 steps) and 37 s (150 k-points, 2 steps) on 16 vCPUs (Intel Xeon).", "PBEsol+U single point with band energies, 3 runs (31 atoms, 150 k-points, spin-polarised): from 30 s (bands at 24 k-points) to 65 s (bands at 140 k-points) on 16 vCPUs (Intel Xeon), summing to 2.2 min.", "PBEsol+U DFPT permittivity and Born charges with their ground state (31 atoms, 60 k-points, further k-points of its own for the field's response, spin-polarised): 97 s on 16 vCPUs (Intel Xeon).", "phono3py and FourPhonon, phonon Boltzmann transport with three-phonon scattering and randomly sampled four-phonon processes, after a fit of force constants to given forces (31 atoms, 125 three-phonon q-points): 28 min on 32 vCPUs (AMD EPYC).", "Together these used 37 vCPU-hours."]}}